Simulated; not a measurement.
{"formula": "Ga3AlAs4", "space_group": "P-43m", "property": "point defect", "of": {"defect": "interstitial H"}, "method": {"name": "HSE06 supercell at one k-point, with the atoms relaxed from where r²SCAN left them after a search in PBEsol, and corrected for its size, with r²SCAN's changes of energy in a larger supercell of 96 atoms", "program": "VASP 6.6.1, with our DFT code for the band gap and the permittivities, and pydefect 0.10.1 for the correction", "known_error": "Hydrogen's levels were 0.09 eV from measured ones on average in eight semiconductors; those tests had no larger supercell and no relaxation in the hybrid."}, "notes": ["Only its likeliest places were calculated, so a lower one may have been missed. Only the nearest neighbours are listed, so longer bonds may be left out.", "The remaining notes are on the crystal's structure and ground state.", "The gap in r²SCAN is typically 20 to 30% too narrow, by our tests."], "structure": {"cell": {"a": 5.671}, "sites": [["Ga", "3c", 0, 0.5, 0.5], ["Al", "1a", 0, 0, 0], ["As", "4e", 0.2498, 0.2498, 0.2498]], "relaxed_in": "r²SCAN", "starting_structure": "an ordered model of a disordered alloy, made by putting other elements into a structure from the Materials Project or the Crystallography Open Database and relaxing it with the learned potential PET-OMat"}, "values": {"host_band_gap_eV": 1.66, "stable_charges": [1, -1], "transition_levels": [{"charges": "+1/-1", "above_valence_band_eV": 0.98, "below_conduction_band_eV": 0.68}]}, "ground_state": {"method": "r²SCAN", "program": "our DFT code", "energy_above_hull_meV_per_atom": 3, "magnetic_order": "none"}, "notes_on_the_results": {"notes": ["Charges from +1 to −1 were calculated, in a supercell of 48 atoms whose images lie 9.8 Å apart. There, at one mean-value k-point, away from Γ, VASP relaxed 14 defect structures with PBEsol, and then, with r²SCAN, the best at each charge that the defect held. A relaxation stops, often at its first step in the second functional, once it is predicted to gain under 4 meV more in the first or 8 meV in the second, and that gain is counted. One that runs out of steps may have up to 50 meV left. The size correction (after Kumagai and Oba) uses a static permittivity of 12.6.", "VASP then relaxed the perfect cell and three of the defect's structures in HSE06, on the same lattice. The perfect cell's atoms hardly moved. The valence-band top is the perfect cell's highest level, moved by r²SCAN's step from its k-point to the true top, and the gap of 1.7 eV is HSE06's by our DFT code.", "With r²SCAN, VASP also relaxed the states that are stable or nearly so in a larger supercell, of 96 atoms whose images lie 13.9 Å apart, and corrected them likewise. That changed their energies by −0.04 eV at +1, −0.01 eV at 0 and −0.01 eV at −1. HSE06 wasn't run in that cell, and its energies at those charges are given the same changes.", "As the Fermi level rises through the gap, the defect's charge goes from +1 to −1. (+1/−1) lies 0.98 eV above the valence-band top and 0.68 eV below the conduction-band bottom. It takes more than one electron at once (negative U), and there the charge 0 lies 0.55 eV higher.", "Counting from the valence-band top, the study from r²SCAN's energies, in the same gap, has (+1/−1) at 0.89 eV.", "At a charge of +1, it has 1 As at 1.53 Å. At a charge of −1, it has 1 Al at 1.70 Å.", "The defect's own relaxation in HSE06 gained 0.01 eV at +1, 0.00 eV at 0 and 0.01 eV at −1.", "From H₂ gas at 1000 K and 1 bar, whatever else that would form, H⁺ costs 1.27 eV with the Fermi level at the valence-band top."]}, "run_times": {"this_property": ["Our DFT code, r²SCAN single point (8 atoms, 54 k-points): 5 s on 4 vCPUs (AMD EPYC).", "Our DFT code, HSE06 single point with band energies (8 atoms, 5×5×5 k-mesh, bands at 1 k-point): 34 s on 16 vCPUs (AMD EPYC).", "Our DFT code, r²SCAN single point with band energies (8 atoms, 5×5×5 k-mesh, bands at 4 k-points): 5 s on 4 vCPUs (AMD EPYC).", "Our DFT code, r²SCAN DFPT Γ-point phonons, permittivity and Born charges with their ground state (8 atoms, 128 k-points, 432-point k-mesh for the density and further k-points of its own for the field's response): 35 s on 16 vCPUs (AMD EPYC).", "pydefect, finite-size charge corrections, 18 runs: 2 to 3 s each on 4 vCPUs (AMD EPYC), summing to 42 s.", "Its runs, timed or not, include those on the perfect crystal, and the semilocal search for the defect's structures."]}}